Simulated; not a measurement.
{"formula": "GeSi2O6", "space_group": "C2/c", "property": "large polarons", "method": {"name": "r²SCAN, by Fröhlich's model and Feynman's solution of it, from the band masses, the Born charges and the vibrations at Γ", "program": "dft", "known_error": "In our tests on six simple semiconductors and halides, the electrons' coupling lay within 20% of the value that follows from measurements in five (listed by Devreese, arXiv:cond-mat/0004497) and was half of it in CuCl (whose measured phonon we took from memory), and holes, edges of d or f bands and compounds of Pb, Bi or Po weren't tested."}, "notes": ["Masses are in electron masses, at the polar phonons' energy from each band edge, and α is the Fröhlich coupling. The model leaves out short-range forces, which can trap a carrier whatever its α.", "Here k is in the reciprocal vectors of the cell that is given.", "The remaining notes are on the crystal's structure and ground state.", "The gap in r²SCAN is typically 20 to 30% too narrow, by our tests."], "caution": "Some of these results are doubtful; see the notes after them.", "values": {"electron_frohlich_coupling": 1.86, "electron_polaron_binding_meV": 167, "electron_polaron_mass_m_e": 0.81, "hole_frohlich_coupling": 4.41, "hole_polaron_binding_meV": 413, "hole_polaron_mass_m_e": 13, "mean_longitudinal_polar_phonon_meV": 87}, "structure": {"cell": {"a": 10.458, "b": 10.718, "c": 5.202, "beta": 120.38}, "sites": [["Ge", "4e", 0, 0.2088, 0.25], ["Si", "8f", 0.2117, 0.4201, 0.2928], ["O", "8f", 0.1145, 0.1161, 0.5543], ["O", "8f", 0.1092, 0.297, 0.1539], ["O", "8f", 0.1745, 0.4807, 0.5319]], "relaxed_in": "r²SCAN", "starting_structure": "a calculated one from the Alexandria database"}, "ground_state": {"method": "r²SCAN", "program": "dft", "energy_above_hull_meV_per_atom": 42, "magnetic_order": "none"}, "notes_on_the_results": {"notes": ["ε∞ is 2.41 and ε₀ is 4.51, and 1/ε∞ − 1/ε₀, as a mean over directions, is 0.193. The longitudinal polar modes that screen most lie between 43 and 150 meV. One mean stands for them only roughly.", "Electrons, at Γ: the conductivity mass is 0.57, and α uses ⟨√m⟩² = 0.56. Summed over the polar modes, α is 1.86, and with a mean phonon of 87 meV the length √(ħ/2mω) is 8.8 Å. The polaron is bound by 167 meV, and its mass is 0.81.", "Holes, at the zone-boundary point k = (0, 1, 0): the conductivity mass is 3.9, and α uses ⟨√m⟩² = 3.2. Summed over the polar modes, α is 4.41, and with a mean phonon of 88 meV the length √(ħ/2mω) is 3.7 Å. The polaron is bound by 413 meV, and its mass is 13. So heavy a carrier, with so short a length, may really be a small polaron, which this model doesn't describe.", "Each band within 0.12 eV of an edge is calculated out to 0.4 Å⁻¹ from it, and interpolated smoothly between the calculated directions. The conductivity mass is from the carriers' mean squared speed in those bands, by Boltzmann's weights. Their kT is set to two fifths of the phonons' energy, so that a parabolic band's current would be carried at that energy.", "For the coupling and the range of masses, a band is taken as a parabola in each direction, which understates α and the polaron's mass where it flattens further out. Where it doesn't reach the phonons' energy, the parabola is fitted where it comes nearest to that, and is rough. In the coupling, a split-off band counts by its Boltzmann factor at 300 K, or is left out if it's over 0.04 eV away and flat in some direction. A polaron's mass is the conductivity mass times the factor that Feynman's whole solution gives for the ellipsoid that best fits its band.", "The remaining notes are on the crystal's structure and ground state.", "The crystal's relaxation moved far from the starting structure."]}, "run_times": {"this_property": ["r²SCAN DFPT Γ-point phonons, permittivity and Born charges with their ground state (18 atoms, 45 k-points, 45-point k-mesh for the density and further k-points of its own for the field's response): 29 s on 16 vCPUs (AMD EPYC).", "r²SCAN single point with band energies, 2 runs (18 atoms, 45 k-points, bands at 105 k-points): 8 s each on 16 vCPUs (AMD EPYC).", "Together these used 12 vCPU-minutes."]}}